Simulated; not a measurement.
{"title": "On β-ZrF₄(100), one Zr atom takes 2 HCOO in exchange for the surface's halide", "sort": "ligand exchange", "process": "A model of a step in thermal atomic layer etching. Materials and reagents are varied systematically, so this pair needn't be a known or workable etch.", "surface": "β-ZrF₄(100). The reacting atom is one of the top Zr atoms, chosen for its low coordination. It starts with 6 F as neighbours, of which 1 F is terminal.", "notation": "Each energy is that of its equation's right side less the left, so it's negative where energy is released. What isn't in square brackets is a gas.", "series": [{"series": "On fluorides and fluorinated surfaces, a metal atom takes 2 HCOO in exchange for the surface's halide", "what_changes": "the surface", "here": "β-ZrF₄(100)"}, {"series": "On surfaces of ZrF₄, a metal atom takes 2 HCOO in exchange for the surface's halide", "what_changes": "the face or the site", "here": "β-ZrF₄(100)"}, {"series": "On β-ZrF₄(100), one Zr atom takes 2 of an anionic ligand in exchange for the surface's halide", "what_changes": "the ligand", "here": "HCOO"}, {"series": "On β-ZrF₄(100), one Zr atom takes one HCOO after another", "what_changes": "their number", "here": 2}], "method": {"slab": "The slab was cut from the crystal, at r²SCAN+rVV10's lattice, as a stoichiometric and nonpolar one whose ending the learned potential PET-MAD chose. Both its sides were relaxed in r²SCAN+rVV10 before its lowest atoms were held. For this record DFT relaxed all but the 54 held atoms of the slab's 160 (Zr₃₂F₁₂₈), in a periodic cell of 12.59 by 12.59 Å at 75° (1.54 nm²) that is 32.5 Å high.", "dft": "Plane-wave PAW DFT in our DFT code, with a cutoff of 570 eV (around which the plane waves fade out), the Γ point alone, Gaussian smearing of 0.02 eV and a dipole correction. Each gas is one molecule in a box, at the same cutoff. Structures were converged on r²SCAN+rVV10's own forces, to 0.03 eV/Å unless a doubt says otherwise, by our optimiser, in which a learned potential only chooses the next point. Each energy is then a single point with a search for lower electronic states, magnetic ones included. The values in HSE06-D3(BJ), rev-vdW-DF2, RPBE and ωB97M-V are such single points on r²SCAN+rVV10's structures, and not those methods' own minima or saddles. RPBE has no dispersion term, so can put a state that dispersion binds, as it does a large adsorbed molecule, far too high.", "search": "Each changed surface was searched with the potential PET-MAD-S 1.6, learned from r²SCAN without spin, with D3(BJ) added, in 144 to 480 relaxations from random starts, short hot dynamics, ligands placed anew and hops of anions. Only forms in which every ligand is whole and bonded to the reacting atom, and no other metal atom has moved by over 1.6 Å, were counted. Those counts include a deeper search, from new starts and with more moves of anions, for the surface with 2 HCOO on its Zr atom and 2 F fewer and the surface without its Zr atom and 4 F. The vacancy was also searched without the limit on moves, which gained 0.1 eV at most. More starts were then made from these states' forms and their relatives' (with other ligands, or more or fewer, on this slab or a like one), and most were first relaxed and ranked with a second learned potential. Such a start led DFT to the given form of [the surface with 2 HCOO on its Zr atom and 2 F fewer]. This record's counts and times leave out that ranking, and the starts that weren't kept. Molecules' shapes and spins were searched with the learned potential OrbMol-v2. DFT relaxed the lowest one or few of each, and its own lowest is given. A lower form may exist.", "crystal": "The bulk crystal is ZrF₄ in the space group C2/c, relaxed in r²SCAN+rVV10, with a 3×3×4 mesh of k-points."}, "known_errors": ["This sort missed our check against the temperatures at which chlorosilanes and TiCl₄ begin to etch fluoride powders, which tests only an order. Over 17 cases, the energy of an atom's whole removal from one flat face in r²SCAN+rVV10 put 28 of 38 like pairs (74%) in the measured order, where the mark was 75% and chance gives 50%. Those cases rest on seven slabs, and no other ligand or sort of surface was tested.", "A search with twice the effort and another seed led DFT to a form of one of the changed surfaces over 0.1 eV lower in 11 of 46 repeated cases (by up to 1.33 eV). Those repeats were made without any deeper search. On halides, slabs with 1.5 to 2.1 times the atoms changed 12 cases' energies by 0.076 eV on average (2.1% of their mean size), and by at most 0.22. VASP, on the same structures and where it found the same total moments, changed 26 cases' energies by 0.035 eV on average (1.3% of their mean size), and by at most 0.18. A finer k-mesh changed 24 cases' energies by 0.007 eV on average (0.2% of their mean size), and by at most 0.08.", "With two or more ligands on the atom, one search alone can miss a far lower form. ", "Molecules and crystals passed our check of the changes between like cases, against measured or tabulated enthalpies, which include the vibrations that these energies lack. r²SCAN+rVV10's mean errors, with their shares of the enthalpies' mean size, were 0.17 eV (5%) for 19 sublimations of halides, 0.10 eV (9%) for 13 gaseous dimers and adducts, 0.31 eV (33%) for 9 gas reactions that each exchange two to four F for Cl (half of it from InF₃ alone) and 0.33 eV (35%) for 4 reactions that form gaseous acetylacetonates. In the first two groups its values mostly lie above the enthalpies. On r²SCAN+rVV10's structures the four shares were 4, 8, 50 and 52% in HSE06-D3(BJ); 11, 10, 39 and 46% in rev-vdW-DF2; 43, 42, 41 and 53% in RPBE; 4, 5, 35 and 24% in ωB97M-V.", "Energies are electronic ones, extrapolated to no smearing, with no zero-point, thermal or entropy terms and no spin–orbit coupling. They hold for this slab and coverage, and the slab's size wasn't varied for this case.", "These are differences between minima. No barrier was calculated, nor any decomposition of the ligands, and each gas is the one written molecule, though some would condense or form larger ones."], "values": [{"quantity": "energy to take up the last ligand from its acid", "definition": "[the surface with 1 HCOO on its Zr atom and 1 F fewer] + HCOOH → [the surface with 2 HCOO on its Zr atom and 2 F fewer] + HF", "eV": {"r²SCAN+rVV10": -0.22, "HSE06-D3(BJ)": -0.18, "rev-vdW-DF2": -0.03, "RPBE": 0.58, "ωB97M-V": -0.27}, "agreement": "The 4 methods with dispersion agree on the sign, and span 0.24 eV, or 109% of r²SCAN+rVV10's value. RPBE, without dispersion, has the opposite sign to r²SCAN+rVV10."}, {"quantity": "energy for the atom to leave with its ligands", "definition": "[the surface with 2 HCOO on its Zr atom and 2 F fewer] → [the surface without its Zr atom and 4 F] + ZrF₂(HCOO)₂", "eV": {"r²SCAN+rVV10": 4.56, "HSE06-D3(BJ)": 4.18, "rev-vdW-DF2": 3.45, "RPBE": 0.65, "ωB97M-V": 4.64}, "agreement": "The 4 methods with dispersion agree on the sign, and span 1.19 eV, or 26% of r²SCAN+rVV10's value. RPBE, without dispersion, has the same sign as r²SCAN+rVV10."}, {"quantity": "energy for the atom to leave as its plain halide", "definition": "[the starting surface] → [the surface without its Zr atom and 4 F] + ZrF₄", "eV": {"r²SCAN+rVV10": 3.45, "HSE06-D3(BJ)": 3.1, "rev-vdW-DF2": 2.56, "RPBE": 0.65, "ωB97M-V": 3.49}, "agreement": "The 4 methods with dispersion agree on the sign, and span 0.93 eV, or 27% of r²SCAN+rVV10's value. RPBE, without dispersion, has the same sign as r²SCAN+rVV10."}, {"quantity": "energy of the whole removal from this site", "definition": "[the starting surface] + 2 HCOOH → [the surface without its Zr atom and 4 F] + ZrF₂(HCOO)₂ + 2 HF", "eV": {"r²SCAN+rVV10": 3.83, "HSE06-D3(BJ)": 3.53, "rev-vdW-DF2": 3.09, "RPBE": 1.53, "ωB97M-V": 3.83}, "agreement": "The 4 methods with dispersion agree on the sign, and span 0.74 eV, or 19% of r²SCAN+rVV10's value. RPBE, without dispersion, has the same sign as r²SCAN+rVV10."}, {"quantity": "energy of the whole removal from the bulk crystal", "definition": "[one Zr atom's share of the bulk crystal] + 2 HCOOH → ZrF₂(HCOO)₂ + 2 HF", "eV": {"r²SCAN+rVV10": 2.97, "HSE06-D3(BJ)": 2.72, "rev-vdW-DF2": 2.42, "RPBE": 1.25, "ωB97M-V": 2.96}, "agreement": "The 4 methods with dispersion agree on the sign, and span 0.55 eV, or 19% of r²SCAN+rVV10's value. RPBE, without dispersion, has the same sign as r²SCAN+rVV10."}], "states": {"about": "All of these are r²SCAN+rVV10's, unless a key names another method. An atom's number is its place in the cell, and a bonded neighbour is any atom within about 1.3 times the sum of the covalent radii. A slab's gap and edges are those of the whole thin slab at its k-points, surface states and underside included, so they aren't the material's own. Where a molecule has no bound empty level, its LUMO is a state of its box. The dipole is the whole cell's, and is positive where its positive end is on top. Numbers differ from state to state. Positions are those of the reacting atom, its ligands and their bonded neighbours, or of the atoms around a vacancy, with the vacuum along +z.", "each": [{"state": "the starting surface", "formula": "Zr₃₂F₁₂₈", "bonded_neighbours_Å": {"Zr25": "F143 1.87, F133 2.02, F110 2.03, F119 2.04, F124 2.05, F116 2.12"}, "bonds_that_tie_it_to_the_surface_Å": {"Zr25": [2.02, 2.03, 2.04, 2.05, 2.12]}, "bader_charges_e": {"Zr25": 2.88}, "gap_eV": {"r²SCAN+rVV10": 5.56, "HSE06-D3(BJ)": 7.06}, "band_edges_from_the_vacuum_eV": {"r²SCAN+rVV10": {"highest_filled": -10.82, "lowest_empty": -5.26}, "HSE06-D3(BJ)": {"highest_filled": -11.98, "lowest_empty": -4.92}}, "dipole_e_Å": 0.01, "positions_Å": "Zr25 15.18 11.83 17.91; F110 17.09 11.22 18.23; F116 15.98 12.85 16.23; F119 13.26 11.81 17.20; F124 15.23 10.32 16.52; F133 14.82 13.74 18.44; F143 14.66 11.03 19.52"}, {"state": "the surface with 1 HCOO on its Zr atom and 1 F fewer", "formula": "Zr₃₂CHO₂F₁₂₇", "other_starts_relaxed_by_dft_lie_higher_by_eV": [0.07, 0.34, 0.37], "bonded_neighbours_Å": {"Zr25": "F143 1.88, F110 2.09, F119 2.10, F133 2.11, F116 2.12, F124 2.13, O160 2.17"}, "bonds_that_tie_it_to_the_surface_Å": {"Zr25": [2.09, 2.1, 2.11, 2.12, 2.13]}, "ligands'_bonds_to_metal_atoms_Å": ["HCOO: O160–Zr25 2.17, O162–Zr24 2.12"], "rise_from_its_starting_place_Å": 0.01, "bader_charges_e": {"Zr25": 2.89, "O160": -1.26, "O162": -1.25, "sum over the ligands": -0.65}, "gap_eV": {"r²SCAN+rVV10": 4.5, "HSE06-D3(BJ)": 5.83}, "dipole_e_Å": 0.2}, {"state": "the surface with 2 HCOO on its Zr atom and 2 F fewer", "formula": "Zr₃₂C₂H₂O₄F₁₂₆", "other_starts_relaxed_by_dft_lie_higher_by_eV": [0.13, 0.23, 0.23, 0.28], "bonded_neighbours_Å": {"Zr25": "F116 2.04, F119 2.05, F133 2.08, F110 2.09, F124 2.10, O163 2.07, O159 2.12"}, "bonds_that_tie_it_to_the_surface_Å": {"Zr25": [2.04, 2.05, 2.08, 2.09, 2.1]}, "ligands'_bonds_to_metal_atoms_Å": ["HCOO: O159–Zr25 2.12, O161–Zr24 2.19", "HCOO: O163–Zr25 2.07, O165–Zr21 2.23"], "rise_from_its_starting_place_Å": -0.06, "bader_charges_e": {"Zr25": 2.89, "O159": -1.26, "O161": -1.25, "O163": -1.25, "O165": -1.26, "sum over the ligands": -1.31}, "gap_eV": {"r²SCAN+rVV10": 4.63, "HSE06-D3(BJ)": 5.98}, "band_edges_from_the_vacuum_eV": {"r²SCAN+rVV10": {"highest_filled": -9.25, "lowest_empty": -4.62}, "HSE06-D3(BJ)": {"highest_filled": -10.23, "lowest_empty": -4.25}}, "dipole_e_Å": 0.57, "positions_Å": "Zr21 18.52 9.67 17.91; Zr24 13.94 15.71 17.94; Zr25 15.18 11.92 17.85; F110 17.16 11.28 17.93; F116 15.94 12.95 16.25; F119 13.26 11.42 17.32; F124 15.31 10.44 16.38; F133 13.98 13.62 17.88; O159 16.12 13.19 19.26; C160 16.39 14.41 19.47; O161 15.88 15.39 18.88; H162 17.14 14.62 20.25; O163 15.00 10.38 19.22; C164 15.63 9.29 19.46; O165 16.69 8.93 18.93; H166 15.16 8.63 20.19"}, {"state": "HCOOH", "formula": "CH₂O₂", "bonded_neighbours_Å": {"H1": "O2 0.97"}, "bader_charges_e": {"H1": 0.59, "O4": -1.21}}, {"state": "HF", "formula": "HF", "bonded_neighbours_Å": {"H1": "F2 0.92"}, "bader_charges_e": {"H1": 0.72, "F2": -0.72}}, {"state": "the surface without its Zr atom and 4 F", "formula": "Zr₃₁F₁₂₄", "other_starts_relaxed_by_dft_lie_higher_by_eV": [0.0, 0.06, 0.11, 0.2], "bonded_neighbours_Å": {"F121": "Zr27 1.91", "F129": "Zr24 1.89", "F109": "Zr21 1.89", "Zr24": "F139 1.89, F129 1.89, F114 2.02, F115 2.12, F140 2.15, F120 2.17", "Zr21": "F109 1.89, F137 1.89, F138 2.05, F110 2.08, F112 2.13, F124 2.15", "Zr23": "F144 1.86, F111 2.04, F113 2.07, F116 2.07, F132 2.08, F123 2.09", "Zr26": "F89 2.03, F69 2.04, F120 2.05, F91 2.05, F67 2.09, F131 2.10, F128 2.11", "F116": "Zr23 2.07, Zr7 2.21"}, "gap_eV": {"r²SCAN+rVV10": 5.34, "HSE06-D3(BJ)": 6.87}, "dipole_e_Å": -0.05, "positions_Å": "Zr21 18.72 9.60 18.00; Zr23 11.12 11.19 16.97; Zr24 13.94 15.61 17.89; Zr26 16.74 14.57 15.05; F109 17.22 10.01 19.06; F116 12.07 10.85 15.17; F121 15.20 10.43 16.27; F129 13.27 13.93 18.42"}, {"state": "ZrF₂(HCOO)₂", "formula": "ZrC₂H₂O₄F₂", "other_starts_relaxed_by_dft_lie_higher_by_eV": [0.06], "bonded_neighbours_Å": {"Zr1": "F2 1.90, F3 1.90, O10 2.16, O4 2.16, O8 2.28, O6 2.28, C9 2.56, C5 2.56"}, "bader_charges_e": {"Zr1": 2.75, "F2": -0.68, "F3": -0.68, "O4": -1.23, "O6": -1.24, "O8": -1.24, "O10": -1.23}, "homo_lumo_gap_eV": {"r²SCAN+rVV10": 5.54, "HSE06-D3(BJ)": 6.92}, "positions_Å": "Zr1 8.15 7.58 9.73; F2 6.45 7.47 10.56; F3 9.05 6.02 10.32; O4 9.32 8.98 10.88; C5 8.82 9.99 10.28; O6 7.96 9.83 9.39; H7 9.16 11.00 10.57; O8 9.55 7.83 7.95; C9 8.60 7.49 7.21; O10 7.47 7.19 7.73; H11 8.72 7.43 6.12"}, {"state": "ZrF₄", "formula": "ZrF₄", "bonded_neighbours_Å": {"Zr1": "F5 1.90, F3 1.90, F2 1.90, F4 1.90"}, "bader_charges_e": {"Zr1": 2.75, "F5": -0.69}}]}, "run_times": ["r²SCAN+rVV10 relaxation in our DFT code, with the learned potential PET-MAD choosing the steps, 20 runs (155 to 166 atoms): 52 to 277 s each on 16 vCPUs (AMD EPYC, AMD EPYC 9755, Intel Xeon).", "r²SCAN+rVV10 single point in our DFT code, with a search for lower electronic states, 20 runs (155 to 166 atoms): 105 to 361 s each on 16 vCPUs (AMD EPYC, AMD EPYC 9755, Intel Xeon).", "search for low forms with the learned potential PET-MAD and D3(BJ), 5 runs (155 to 166 atoms): 2,053 to 4,465 s each on 16 vCPUs (AMD EPYC, Intel Xeon).", "search for low forms with the learned potential PET-MAD and D3(BJ), 3 runs (155 to 160 atoms): 2,904 to 3,748 s each on 32 vCPUs (AMD EPYC).", "rev-vdW-DF2 single point in our DFT code, with a search for lower electronic states, 5 runs (155 to 166 atoms): 51 to 181 s each on 16 vCPUs (AMD EPYC, AMD EPYC 9755).", "RPBE single point in our DFT code, with a search for lower electronic states, 5 runs (155 to 166 atoms): 42 to 162 s each on 16 vCPUs (AMD EPYC, AMD EPYC 9755, Intel Xeon).", "HSE06-D3(BJ) single point in our DFT code, with a search for lower electronic states, 2 runs (155 to 160 atoms): 21 to 23 s each on one H200.", "ωB97M-V single point in our DFT code, with a search for lower electronic states (160 atoms): 59 s on one H200.", "HSE06-D3(BJ) single point in our DFT code, with a search for lower electronic states (163 atoms): 1,425 s on 16 vCPUs (Intel Xeon).", "a run of our DFT code that needed more memory (163 atoms): 1,060 s on 16 vCPUs (AMD EPYC).", "ωB97M-V single point in our DFT code, with a search for lower electronic states (163 atoms): 3,591 s on 32 vCPUs (AMD EPYC 9755).", "HSE06-D3(BJ) single point in our DFT code, with a search for lower electronic states, 2 runs (155 to 166 atoms): 22 to 25 s each on one H100.", "ωB97M-V single point in our DFT code, with a search for lower electronic states, 3 runs (155 to 166 atoms): 62 to 71 s each on one H100.", "search for a molecule's low forms with the learned potential OrbMol-v2, 4 runs (2 to 11 atoms): 11 to 34 s each on 8 vCPUs (AMD EPYC, Intel Xeon).", "r²SCAN+rVV10 relaxation of a molecule in our DFT code, with the learned potential OrbMol-v2 choosing the steps, 5 runs (2 to 11 atoms): 12 to 57 s each on 16 vCPUs (AMD EPYC, Intel Xeon).", "r²SCAN+rVV10 single point of a molecule in our DFT code, with a search for lower electronic states, 5 runs (2 to 11 atoms): 32 to 158 s each on 8 vCPUs (AMD EPYC, Intel Xeon).", "rev-vdW-DF2 single point of a molecule in our DFT code, with a search for lower electronic states, 4 runs (2 to 11 atoms): 18 to 64 s each on 8 vCPUs (AMD EPYC, Intel Xeon).", "RPBE single point of a molecule in our DFT code, with a search for lower electronic states, 4 runs (2 to 11 atoms): 9 to 33 s each on 8 vCPUs (AMD EPYC, Intel Xeon).", "HSE06-D3(BJ) single point of a molecule in our DFT code, with a search for lower electronic states, 2 runs (2 to 5 atoms): 19 to 28 s each on 8 vCPUs (AMD EPYC).", "ωB97M-V single point of a molecule in our DFT code, with a search for lower electronic states, 2 runs (2 to 5 atoms): 66 to 72 s each on 8 vCPUs (AMD EPYC).", "HSE06-D3(BJ) single point of a molecule in our DFT code, with a search for lower electronic states (11 atoms): 47 s on 16 vCPUs (Intel Xeon).", "ωB97M-V single point of a molecule in our DFT code, with a search for lower electronic states (11 atoms): 257 s on 16 vCPUs (Intel Xeon).", "HSE06-D3(BJ) single point of a molecule in our DFT code, with a search for lower electronic states (5 atoms): 12 s on one H200.", "ωB97M-V single point of a molecule in our DFT code, with a search for lower electronic states (5 atoms): 14 s on one H200.", "r²SCAN+rVV10 single point of the bulk crystal in our DFT code, with a search for lower electronic states (30 atoms): 18 s on 16 vCPUs (AMD EPYC).", "rev-vdW-DF2 single point of the bulk crystal in our DFT code, with a search for lower electronic states (30 atoms): 11 s on 16 vCPUs (AMD EPYC).", "RPBE single point of the bulk crystal in our DFT code, with a search for lower electronic states (30 atoms): 10 s on 16 vCPUs (AMD EPYC).", "HSE06-D3(BJ) single point of the bulk crystal in our DFT code, with a search for lower electronic states (30 atoms): 23 s on one H200.", "ωB97M-V single point of the bulk crystal in our DFT code, with a search for lower electronic states (30 atoms): 36 s on one H200."]}